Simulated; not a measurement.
{"formula": "SrCa2Cu", "space_group": "Cmcm", "property": "Bader charges", "method": {"name": "r²SCAN, with Bader's analysis of the density", "program": "our DFT code", "known_error": "In our tests on over 100 crystals, our DFT code's and VASP's mean charges of an element differed by 0.01 e in the median, and by about 0.3 e at most, in perchlorates, where our DFT code's match a calculation with all the electrons."}, "notes": ["A Bader charge is not an oxidation state: in a salt it's usually smaller, and in an alloy it also counts how the atoms share the space.", "Our own script averages the atoms' charges, and gives any maximum of the density on a bond between two like atoms of a non-metal or metalloid to those atoms.", "Electrons between the atoms, as in an electride, count as an atom's unless the density has a maximum there."], "values": {"mean_charges_e": {"Sr": 1.03, "Ca": 0.75, "Cu": -2.53}, "mean_basin_volumes_Å3": {"Sr": 28.8, "Ca": 29.5, "Cu": 54.1}}, "structure": {"cell": {"a": 4.144, "b": 13.435, "c": 10.193}, "sites": [["Sr", "4c", 0, 0.0786, 0.25], ["Ca", "8f", 0, 0.3511, 0.0697], ["Cu", "4c", 0, 0.7566, 0.25]], "relaxed_in": "r²SCAN", "starting_structure": "a calculated one from the Alexandria database"}, "ground_state": {"method": "r²SCAN", "program": "our DFT code", "energy_above_hull_meV_per_atom": 61, "magnetic_order": "none"}, "run_times": {"this_property": ["Our DFT code, r²SCAN single point with Bader charges (8 atoms, 324 k-points): 52 s on 4 vCPUs (Intel Xeon)."]}}